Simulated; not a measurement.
{"formula": "AgCSO3F3", "space_group": "R-3", "property": "electric field gradients and quadrupole couplings", "method": {"name": "r²SCAN+rVV10", "program": "dft", "known_error": "In our tests on 74 crystals, 83 quadrupole couplings of various elements lay typically 10% from the measured ones, and within 25% four times in five, though small ones can be far off."}, "notes": ["The gradients are for atoms at rest. Vzz is the tensor's principal value of largest size. A coupling is the size of eQVzz/h, for the isotope's tabulated quadrupole moment Q (Stone, IAEA, INDC(NDS)-0833, 2021).", "The remaining notes are on the crystal's structure and ground state.", "r²SCAN+rVV10 puts Cu's and Ag's filled d levels too high, so such a compound's gap is typically 0.8 to 1.5 eV too narrow, and can close."], "values": {"sites": {"Ag": {"Vzz_1e21_V_per_m2": -5.24, "asymmetry": 0.0}, "C": {"Vzz_1e21_V_per_m2": -2.98, "asymmetry": 0.0}, "S": {"Vzz_1e21_V_per_m2": -0.58, "asymmetry": 0.0, "isotope": "33S", "quadrupole_coupling_size_MHz": 0.975, "highest_NQR_line_MHz": 0.487}, "O": {"Vzz_1e21_V_per_m2": 12.6, "asymmetry": 0.23, "Vzz_axis": "towards a neighbouring S", "isotope": "17O", "quadrupole_coupling_size_MHz": 7.77, "highest_NQR_line_MHz": 2.31}, "F": {"Vzz_1e21_V_per_m2": 27.7, "asymmetry": 0.02}}}, "structure": {"cell": {"a": 5.147, "c": 32.538}, "sites": [["Ag", "6c", 0, 0, 0.1654], ["C", "6c", 0, 0, 0.3831], ["S", "6c", 0, 0, 0.4399], ["O", "18f", 0.0072, 0.2784, 0.451], ["F", "18f", 0.0277, 0.2562, 0.6304]], "relaxed_in": "r²SCAN+rVV10", "starting_structure": "a measured one from the Crystallography Open Database"}, "ground_state": {"method": "r²SCAN+rVV10", "program": "dft", "energy_above_hull_meV_per_atom": 127, "magnetic_order": "none"}, "notes_on_the_results": {"notes": ["By Löwdin's projections, O's p orbital along the axis of Vzz holds 1.46 electrons, and the two across it 1.77 each on average. These counts move charge from anions to cations, so they compare only between sites with like neighbours, and to about 0.03 electron. In our tests such counts followed large changes of a gradient, but not always those of about 10%.", "The remaining notes are on the crystal's structure and ground state.", "Its volume ends 6% smaller than in the measured structure from which it began. The calculation leaves out thermal and zero-point expansion."]}, "run_times": {"this_property": ["r²SCAN+rVV10 single point with electric field gradients (18 atoms, 196 k-points): 8 s on 16 vCPUs (AMD EPYC).", "r²SCAN+rVV10 single point (18 atoms, 196 k-points): 10 s on 16 vCPUs (AMD EPYC).", "Together these used 4.8 vCPU-minutes."]}}